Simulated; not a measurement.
{"formula": "MgTaNbO6", "space_group": "P-31c", "property": "relaxed structure and formation energy", "method": {"name": "r²SCAN", "program": "dft", "known_error": "On oxides and halides in our tests, it missed measured formation enthalpies by 0.07 eV per atom and volumes by 1% on average. Its competing phases and elements may have used any of our builds. Put on one zero, their energies agreed within 0.13 meV per atom in nine of ten, but about one magnetic run in fifty ended in another state."}, "notes": ["A learned potential took the relaxation's first steps, and DFT finished it. No distortion of lower symmetry was looked for, except any that an order of spins or orbitals brings, so the crystal may be unstable against one.", "The values with spin–orbit coupling rest on a further run, with no atom moved. All the others leave it out.", "The hull is built from a list of measured and predicted phases of these elements, in the same method. Most of those were relaxed by a learned potential and then loosely by DFT, which in a few left the potential's cell as it was.", "In our tests the cohesive energies of 22 transition metals missed by 0.4 eV per atom on average, and a compound carries its elements' errors in proportion.", "The formation energy is relative to hcp Mg, bcc Ta, bcc Nb and O₂ molecules.", "In a wide-gap oxide of Ti, V, Nb, Ta, Mo or W, the gap in r²SCAN is typically 0 to 15% below the measured edge of absorption, by our tests."], "values": {"formation_energy_eV_per_atom": -2.968, "energy_above_hull_meV_per_atom": 99, "cohesive_energy_eV_per_atom": 6.65, "band_gap_eV": 3.77, "gap_is_direct": false, "least_direct_gap_eV": 3.91, "density_g_per_cm3": 6.25, "volume_Å3_per_atom": 11.64, "magnetic_order": "none", "formation_energy_with_spin_orbit_eV_per_atom": -2.967, "band_gap_with_spin_orbit_eV": 3.77, "least_direct_gap_with_spin_orbit_eV": 3.91, "dimensions_of_bonding": 3, "is_polar": false, "nearest_neighbours_Å": {"Nb–O": 1.99, "Ta–O": 1.99, "Mg–O": 2.18}, "neighbours": {"Mg": "6 O at 2.18 Å [MgO₆ octahedron]", "Ta": "6 O at 1.99 Å [TaO₆ octahedron, angles 82 to 95°]", "Nb": "6 O at 1.99 Å [NbO₆ octahedron, angles 82 to 95°]", "O": "1 Ta at 1.99 Å, 1 Nb at 1.99 Å and 1 Mg at 2.18 Å"}, "shortest_distances_of_other_pairs_Å": {"Ta–Nb": 2.99, "Mg–Ta": 3.75, "Mg–Nb": 3.75}, "lowest_mixture_of_other_formulas": [{"formula": "MgNb2O6", "space_group": "Pbcn", "share_of_atoms": 0.5, "formation_energy_eV_per_atom": -2.993, "structure_is_from": "the Materials Project"}, {"formula": "MgTa2O6", "space_group": "Pbcn", "share_of_atoms": 0.5, "formation_energy_eV_per_atom": -3.141, "structure_is_by_analogy": true}], "energy_above_that_mixture_meV_per_atom": 99}, "structure": {"cell": {"a": 5.186, "c": 8.999}, "sites": [["Mg", "2b", 0, 0, 0], ["Ta", "2c", "1/3", "2/3", 0.25], ["Nb", "2d", "2/3", "1/3", 0.25], ["O", "12i", 0.0005, 0.3507, 0.1332]], "relaxed_in": "r²SCAN", "before_relaxation": {"source": "a calculated one from the Alexandria database", "space_group": "P-31c", "cell": {"a": 5.238, "c": 9.15}, "sites": [["Mg", "2b", 0, 0, 0], ["Ta", "2c", "1/3", "2/3", 0.25], ["Nb", "2d", "2/3", "1/3", 0.25], ["O", "12i", 0.0024, 0.3509, 0.1332]]}}, "notes_on_the_results": {"notes": ["Through its 6 O, Mg shares corners with 6 Ta and 6 Nb. Through its 6 O, Ta shares edges with 3 Nb, and corners with 6 Mg. Through its 6 O, Nb shares edges with 3 Ta, and corners with 6 Mg.", "Another structure of this formula, one built by analogy with a form of MnTaNbO₆, in space group P2_12_12, lies 99 meV per atom below the crystal. That structure has a formation energy of −3.067 eV per atom and 11.3 Å³ per atom, and is listed with 36 atoms in its primitive cell. On its own mesh of k-points, that structure's gap is 4.2 eV in r²SCAN.", "The MgTa₂O₆ in the mixture lies 6 meV per atom below a measured form, which is in space group P4_2/mnm (COD 2002433).", "No moments survive from a start with parallel spins.", "The band gap is indirect, from Γ to M. The least direct gap lies at Γ."]}, "run_times": {"relaxation_and_ground_state": ["The learned potential PET-MAD, first guess at the structure, which DFT may not use (18 atoms): 12 s on 4 vCPUs (AMD EPYC).", "r²SCAN single point, 3 runs (18 atoms): from 8 s (48 k-points) to 15 s (245 k-points) on 4 vCPUs (AMD EPYC), summing to 35 s.", "r²SCAN relaxation (18 atoms, 48 k-points, 5 steps): 13 s on 4 vCPUs (AMD EPYC).", "r²SCAN single point with band energies, 2 runs (18 atoms, 48 k-points): 10 s (bands at 11 k-points) and 11 s (bands at 52 k-points) on 4 vCPUs (AMD EPYC).", "r²SCAN+SOC single point with band energies (18 atoms, 48 k-points, bands at 10 k-points): 7 s on 16 vCPUs (AMD EPYC).", "Together these used 7.3 vCPU-minutes."]}}